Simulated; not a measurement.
{"material": "amorphous SiO₂/largely crystalline HfO₂ with an oxide layer of 75% Ce and 25% Eu", "family": "dipole layers between amorphous silica and largely crystalline hafnia", "design": {"dopant": "Eu", "codopant": "Ce", "share": 75}, "added_cations_1e14_per_cm2": {"Ce": 5.44, "Eu": 1.81}, "method": "Learned potentials made this structure. NEP89 quenched the two films, and PET-MAD relaxed them, and then, with every mass set to 25 u, melted the middle of the stack at 5000 K, held it at 3200 K for 4.5 ps, cooled it to 1400 K in 9 ps and then to 100 K, and relaxed it. r²SCAN in VASP at 420 eV (PAW, Γ point, dipole correction) then relaxed it for up to 12 steps, towards 0.12 eV/Å. Atoms tagged 0 stayed where the potentials put them, and those tagged 2 moved as one body. A threshold shift is the vacuum step of a blank, which is the same stack with a layer of HfO₂, less this stack's. The learned potential is poor for open 4f shells, so it melted Y in place of Eu, and only the DFT relaxation tells the two apart. There Eu is trivalent, with its 4f electrons held in the core, so their levels are left out of the gap. Our DFT code has no PAW file of Eu, Gd or Yb with 4f in the core, so VASP calculated these cells. The undoped ones are our DFT code's.", "check_against_measurements": "This method missed its check: for six elements, differences between mean shifts were 0.32 V off, where 0.25 was allowed and predicting no change gives 0.44. That supports a large change's direction, and not its size. The other quantities are unchecked. No measured shift was compared for Ce. No measured shift was compared for Eu.", "limits": "There is no silicon channel, gate metal or fixed charge, and the layer was put at the interface by hand. The potentials have no explicit long-range electrostatics. PET-MAD's energies favour large dipoles more than r²SCAN's do, so it probably exaggerates differences between layers. The slab's free faces can set its gap. The melt's height is fixed by an assumed volume for each oxide, which the added thickness mostly repeats.", "note": "This is one small glass. Its step scatters from glass to glass by 0.6 to 1.2 V, depending on the layer, so only the mean of many is a prediction. A state's shares are of its weight inside VASP's PAW spheres, and another division would give other shares.", "zero_of_the_shifts": "The blank only adds HfO₂ to HfO₂, which should shift nothing, yet its vacuum step lies 0.26 ± 0.05 V from that of the stack with no layer, for an unknown cause. So the zero of these shifts is unsure by about that much, and those from the blank were mostly more negative than the measured ones.", "threshold_shift_of_all_cells_V": {"mean": -0.483, "standard_error": 0.062, "cells": 123, "mean_from_the_stack_with_no_layer": -0.203}, "r2SCAN": {"vacuum_step_hafnia_less_silica_eV": -0.781, "slab_gap_eV": 1.24, "highest_filled_state_shares": {"O": 0.95, "Si": 0.0, "Hf": 0.05, "Ce": 0.0, "Eu": 0.0}, "lowest_empty_state_shares": {"O": 0.01, "Si": 0.0, "Hf": 0.0, "Ce": 0.99, "Eu": 0.0}, "threshold_shift_V": -0.589, "largest_force_left_eV_per_angstrom": 0.21, "dopants": {"Ce": {"effective_coordination_number": 4.25, "oxygen_bond_angstrom": 2.183, "share_of_its_oxygens_on_Si": 0.58, "share_of_its_oxygens_on_Hf": 0.25}, "Eu": {"effective_coordination_number": 6.19, "oxygen_bond_angstrom": 2.345, "share_of_its_oxygens_on_Si": 0.36, "share_of_its_oxygens_on_Hf": 0.71}}, "Si_O_Si_bridges": 40, "oxygens_on_one_Si": 16, "O_O_bonds": 0}, "structure_from_the_learned_potentials": {"cell_angstrom": [10.5, 10.5, 30.0], "elements": "O O Si O O O O Si Si O O Si O O O Si O O Si Si Si O O Si O O O Si O O Si Si O O O O O Si Si O O O Si Si O O Si O O Si O O O O O O O O O Si O Si Si O O O O Si Si O O Si Hf O O O Hf Hf O O O Hf O Hf O Hf Hf O O Hf Hf O O O O Hf O O O O Hf Hf O Hf Hf O O O O O O O O O Hf Hf Hf Hf O O O O O Hf O O Hf O O O O Hf O O O Hf Hf O O O Hf O O O Ce Eu Ce O O O O Ce O Eu O O O Ce Ce O O Ce O O O O O", "tags": "10001011101011000110110111110011001110110101000100010101111001010000100011221212111121222222212221121212211211221112122212211111111212221122122111111111111111111111111", "positions_angstrom": [[0.163, 9.595, 11.191], [0.514, 7.755, 8.27], [7.578, 5.099, 6.308], [5.448, 2.96, 7.662], [8.314, 10.255, 10.648], [6.96, 9.418, 6.091], [9.806, 1.68, 11.469], [9.496, 2.606, 12.702], [2.637, 0.547, 9.715], [1.35, 4.02, 5.724], [1.848, 3.213, 13.694], [0.034, 3.964, 6.708], [1.162, 1.123, 9.957], [1.639, 9.346, 13.612], [3.249, 5.728, 5.954], [6.077, 6.374, 8.562], [7.47, 6.648, 5.734], [10.058, 6.042, 10.165], [10.133, 0.51, 10.398], [3.808, 7.034, 6.718], [7.178, 3.286, 11.251], [8.329, 4.071, 10.43], [5.039, 7.69, 5.889], [8.807, 0.612, 17.381], [9.954, 4.18, 12.386], [1.753, 1.299, 15.631], [6.789, 2.046, 10.348], [5.769, 6.035, 11.602], [6.71, 7.757, 7.995], [0.316, 5.029, 7.9], [6.967, 0.454, 10.021], [1.047, 8.689, 12.257], [4.504, 6.445, 8.092], [2.979, 3.756, 7.795], [7.717, 1.83, 17.23], [3.258, 0.283, 11.207], [2.346, 7.918, 11.564], [4.164, 3.02, 8.619], [9.218, 5.166, 11.232], [4.195, 8.814, 15.754], [4.05, 3.232, 5.471], [2.072, 6.194, 9.547], [5.555, 2.891, 6.056], [0.998, 2.467, 14.847], [9.461, 0.794, 8.902], [3.743, 1.508, 9.028], [9.966, 0.881, 7.372], [5.815, 10.219, 10.92], [0.534, 10.145, 7.06], [2.902, 4.169, 6.204], [2.411, 9.718, 8.799], [6.32, 6.424, 10.137], [6.595, 4.036, 5.544], [5.043, 1.784, 12.572], [0.008, 2.388, 7.096], [6.016, 7.142, 12.737], [8.294, 6.155, 12.058], [6.117, 4.414, 11.798], [4.119, 6.057, 11.464], [0.559, 6.25, 8.91], [9.084, 4.483, 6.142], [4.701, 0.308, 11.974], [1.488, 8.949, 7.714], [4.234, 3.717, 10.077], [8.576, 0.774, 6.562], [6.12, 1.372, 5.881], [6.996, 5.216, 7.843], [7.029, 0.372, 6.817], [2.552, 6.363, 11.075], [2.605, 8.134, 6.828], [6.599, 0.377, 8.441], [6.583, 7.89, 6.37], [9.416, 0.39, 20.502], [0.163, 1.919, 20.265], [6.462, 5.495, 24.521], [1.543, 0.247, 22.715], [4.282, 3.684, 20.337], [2.654, 8.994, 22.997], [5.642, 7.249, 18.862], [9.319, 3.745, 22.516], [2.867, 5.563, 20.928], [1.564, 5.498, 19.33], [2.884, 3.995, 18.953], [9.482, 3.726, 20.335], [4.019, 1.997, 24.485], [1.652, 8.728, 18.935], [0.067, 0.243, 24.102], [4.073, 0.248, 22.521], [9.268, 1.996, 24.476], [2.656, 1.996, 23.006], [7.904, 5.494, 22.993], [9.266, 5.499, 24.472], [6.463, 8.99, 24.521], [1.4, 9.173, 16.956], [1.21, 1.995, 24.529], [5.318, 0.241, 24.106], [4.07, 3.744, 22.522], [2.89, 7.114, 18.871], [5.51, 10.403, 18.432], [6.789, 3.742, 22.714], [4.235, 7.229, 20.412], [5.317, 7.242, 24.099], [8.086, 7.269, 18.928], [5.317, 3.743, 24.107], [7.905, 1.994, 22.998], [8.099, 5.475, 20.851], [3.748, 1.952, 17.683], [1.54, 3.745, 22.715], [5.658, 3.956, 18.577], [5.38, 9.052, 20.668], [9.317, 7.243, 22.51], [6.79, 0.243, 22.711], [0.114, 5.452, 20.742], [2.548, 6.542, 14.478], [9.178, 3.459, 16.968], [0.065, 3.744, 24.104], [6.811, 5.551, 19.244], [2.654, 5.496, 22.999], [1.209, 5.497, 24.523], [9.321, 0.248, 22.514], [0.105, 9.197, 20.197], [4.068, 7.242, 22.515], [6.462, 1.991, 24.525], [4.124, 0.235, 20.309], [8.21, 2.047, 20.879], [8.937, 9.982, 16.286], [6.78, 8.929, 19.254], [2.949, 1.978, 20.83], [10.112, 1.588, 17.507], [0.351, 7.09, 18.806], [2.859, 8.902, 20.817], [0.065, 7.244, 24.096], [8.107, 9.0, 20.884], [1.536, 7.245, 22.704], [4.02, 8.992, 24.471], [7.904, 8.993, 22.991], [5.748, 1.994, 17.987], [5.34, 1.899, 20.058], [6.788, 7.244, 22.704], [1.211, 8.991, 24.521], [9.506, 7.28, 20.339], [9.269, 8.995, 24.466], [4.018, 5.497, 24.477], [8.316, 4.192, 18.652], [3.984, 7.944, 13.893], [6.263, 2.859, 14.503], [0.778, 5.544, 14.105], [8.624, 9.215, 13.78], [1.848, 5.271, 12.01], [10.328, 6.807, 15.455], [7.828, 2.728, 12.705], [8.223, 8.347, 12.171], [7.887, 3.881, 15.586], [1.689, 2.166, 18.644], [2.674, 0.025, 18.837], [10.076, 1.992, 14.071], [0.297, 3.991, 18.6], [3.596, 0.2, 16.435], [3.622, 3.586, 12.277], [4.586, 4.112, 13.923], [0.418, 3.715, 15.771], [0.051, 8.902, 15.311], [5.422, 1.486, 15.924], [5.384, 5.443, 20.669], [0.007, 7.54, 12.757], [4.646, 9.811, 13.221], [8.372, 10.388, 18.782]]}, "structure_after_r2SCAN": {"cell_angstrom": [10.5, 10.5, 30.0], "elements": "O O Si O O O O Si Si O O Si O O O Si O O Si Si Si O O Si O O O Si O O Si Si O O O O O Si Si O O O Si Si O O Si O O Si O O O O O O O O O Si O Si Si O O O O Si Si O O Si Hf O O O Hf Hf O O O Hf O Hf O Hf Hf O O Hf Hf O O O O Hf O O O O Hf Hf O Hf Hf O O O O O O O O O Hf Hf Hf Hf O O O O O Hf O O Hf O O O O Hf O O O Hf Hf O O O Hf O O O Ce Eu Ce O O O O Ce O Eu O O O Ce Ce O O Ce O O O O O", "tags": "10001011101011000110110111110011001110110101000100010101111001010000100011221212111121222222212221121212211211221112122212211111111212221122122111111111111111111111111", "positions_angstrom": [[0.107, 9.691, 11.126], [0.514, 7.755, 8.27], [7.578, 5.099, 6.308], [5.448, 2.96, 7.662], [8.234, 10.404, 10.681], [6.96, 9.418, 6.091], [9.832, 1.797, 11.446], [9.358, 2.707, 12.64], [2.62, 0.561, 9.697], [1.35, 4.02, 5.724], [1.653, 3.346, 13.758], [0.034, 3.964, 6.708], [1.165, 1.202, 9.913], [1.381, 9.579, 13.619], [3.249, 5.728, 5.954], [6.077, 6.374, 8.562], [7.47, 6.648, 5.734], [9.996, 6.07, 10.12], [10.144, 0.617, 10.384], [3.808, 7.034, 6.718], [7.024, 3.374, 11.202], [8.182, 4.167, 10.388], [5.039, 7.69, 5.889], [8.168, 1.002, 17.134], [9.816, 4.278, 12.341], [1.294, 1.586, 15.833], [6.648, 2.142, 10.275], [5.674, 6.114, 11.611], [6.71, 7.757, 7.995], [0.316, 5.029, 7.9], [6.882, 0.546, 10.025], [0.923, 8.827, 12.27], [4.504, 6.445, 8.092], [2.979, 3.756, 7.795], [7.116, 2.246, 16.803], [3.184, 0.284, 11.202], [2.228, 8.01, 11.638], [4.164, 3.02, 8.619], [9.104, 5.245, 11.175], [3.895, 8.973, 15.762], [4.05, 3.232, 5.471], [2.048, 6.245, 9.588], [5.555, 2.891, 6.056], [0.687, 2.706, 14.875], [9.461, 0.794, 8.902], [3.743, 1.508, 9.028], [9.966, 0.881, 7.372], [5.75, 10.299, 10.944], [0.534, 10.145, 7.06], [2.902, 4.169, 6.204], [2.411, 9.718, 8.799], [6.249, 6.465, 10.142], [6.595, 4.036, 5.544], [4.896, 1.877, 12.535], [0.008, 2.388, 7.096], [5.939, 7.267, 12.701], [8.201, 6.274, 11.982], [6.012, 4.501, 11.833], [4.029, 6.139, 11.483], [0.559, 6.25, 8.91], [9.084, 4.483, 6.142], [4.611, 0.368, 11.988], [1.488, 8.949, 7.714], [4.212, 3.742, 10.071], [8.576, 0.774, 6.562], [6.12, 1.372, 5.881], [6.996, 5.216, 7.843], [7.029, 0.372, 6.817], [2.467, 6.47, 11.129], [2.605, 8.134, 6.828], [6.599, 0.377, 8.441], [6.583, 7.89, 6.37], [8.706, 0.814, 20.281], [-0.542, 2.325, 20.029], [5.741, 5.886, 24.299], [0.822, 0.638, 22.493], [3.608, 4.054, 20.132], [1.933, 9.385, 22.775], [4.979, 7.612, 18.686], [8.599, 4.136, 22.294], [2.174, 5.949, 20.726], [0.894, 5.897, 19.14], [2.233, 4.416, 18.747], [8.81, 4.109, 20.148], [3.299, 2.388, 24.263], [1.004, 9.118, 18.838], [-0.653, 0.635, 23.88], [3.352, 0.639, 22.299], [8.548, 2.388, 24.254], [1.936, 2.388, 22.784], [7.183, 5.885, 22.771], [8.546, 5.891, 24.25], [5.743, 9.381, 24.299], [0.938, 9.464, 16.818], [0.49, 2.386, 24.307], [4.598, 0.632, 23.884], [3.35, 4.135, 22.3], [2.224, 7.503, 18.697], [4.856, 10.76, 18.285], [6.069, 4.134, 22.492], [3.563, 7.588, 20.219], [4.596, 7.633, 23.877], [7.425, 7.65, 18.713], [4.597, 4.134, 23.885], [7.185, 2.385, 22.776], [7.404, 5.871, 20.639], [3.276, 2.322, 17.626], [0.82, 4.136, 22.493], [5.025, 4.301, 18.432], [4.686, 9.41, 20.472], [8.597, 7.635, 22.288], [6.069, 0.634, 22.489], [-0.583, 5.838, 20.526], [2.381, 6.672, 14.428], [8.708, 3.869, 16.835], [-0.656, 4.136, 23.882], [6.142, 5.918, 19.058], [1.933, 5.888, 22.777], [0.489, 5.888, 24.301], [8.601, 0.64, 22.292], [-0.611, 9.64, 19.964], [3.347, 7.633, 22.293], [5.742, 2.382, 24.303], [3.477, 0.629, 20.152], [7.516, 2.456, 20.66], [8.458, 10.318, 16.128], [6.1, 9.286, 19.077], [2.285, 2.36, 20.6], [9.462, 1.972, 17.344], [-0.305, 7.512, 18.66], [2.157, 9.288, 20.628], [-0.656, 7.635, 23.874], [7.413, 9.396, 20.658], [0.816, 7.636, 22.482], [3.3, 9.384, 24.249], [7.183, 9.385, 22.769], [5.199, 2.344, 17.916], [4.722, 2.261, 19.956], [6.067, 7.635, 22.482], [0.491, 9.383, 24.299], [8.816, 7.671, 20.138], [8.548, 9.386, 24.244], [3.298, 5.888, 24.254], [7.65, 4.529, 18.449], [3.932, 8.008, 13.999], [6.095, 2.947, 14.508], [0.558, 5.759, 14.104], [8.396, 9.454, 13.636], [1.733, 5.367, 12.028], [10.099, 7.059, 15.383], [7.7, 2.755, 12.607], [8.091, 8.45, 12.048], [7.663, 4.334, 15.292], [1.095, 2.517, 18.356], [2.093, 0.365, 18.64], [9.838, 2.14, 14.064], [-0.363, 4.416, 18.382], [3.18, 0.418, 16.413], [3.439, 3.678, 12.269], [4.409, 4.245, 13.898], [0.071, 3.991, 15.713], [-0.353, 9.206, 15.21], [4.852, 1.676, 15.859], [4.692, 5.817, 20.459], [-0.172, 7.699, 12.71], [4.559, 9.872, 13.238], [7.609, 10.877, 18.549]]}, "run_times": ["melt and quench of 2 cells with the learned potential PET-MAD, 64 runs (167 atoms): 2,068 to 5,262 s each on 4 vCPUs (AMD EPYC, Intel Xeon).", "r²SCAN relaxation in VASP, 128 runs (167 atoms): 1,281 to 13,931 s each on 16 vCPUs (AMD EPYC, Intel Xeon).", "HSE06 single point in VASP, 4 runs (167 atoms): 1,666 to 3,541 s each on 16 vCPUs (AMD EPYC, Intel Xeon)."]}